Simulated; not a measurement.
{"formula": "CrWO4", "space_group": "P2_1/c", "property": "magnetic ordering temperature, exchange couplings and magnons", "method": {"name": "r²SCAN+U (U = 1 eV on Cr and 3 eV on W) fit to collinear orders' energies, with a classical Monte Carlo", "program": "The DFT code and UppASD 6.0.2", "known_error": "On oxides and fluorides with a U it was mostly too low, and came within a quarter of the measured ordering temperature for 7 of 9 in our first test but only 1 of 11 in a second, where it gave 0.1 to 2 times the measured one, and it was far too high for a ferromagnetic iodide."}, "notes": ["The couplings are from the energies of collinear orders, with the relaxed crystal held. 12 runs were made, in cells of up to 24 atoms. The k-meshes have 75 to 150 points.", "The Curie–Weiss temperature is much rougher than an ordering temperature, and can have the wrong sign where couplings compete.", "A coupling's neighbours are the number of such pairs that an atom of its first site has, on average.", "With a U the couplings and magnons may still be too strong. Classical spins order too low, which can hide that in the temperature.", "The values leave out spin–orbit coupling.", "The remaining notes are on the crystal's structure and ground state.", "The gap in r²SCAN+U may be too narrow, but a U on Mo or W can also open a gap in a crystal that is really a metal.", "The magnetic orders were compared without spin–orbit coupling, which is strong on W, and can change which is lowest.", "r²SCAN+U can choose the wrong magnetic order, or give one to a crystal that really has none."], "values": {"curie_temperature_K": 175, "mean_field_temperature_K": 246, "curie_weiss_temperature_K": 165, "model_keeps_the_order": true, "magnon_bandwidth_meV": 153, "spin_wave_stiffness_meV_Å2": 114, "exchange_stiffness_pJ_per_m": 2.8, "mean_spins_with_what_they_induce_μB": {"Cr": 3.0, "W": 1.0}, "chief_couplings": [{"pair": "Cr–W", "distance_Å": 3.08, "neighbours": 2, "J_meV": 11.4}, {"pair": "Cr–W", "distance_Å": 3.58, "neighbours": 2, "J_meV": 14.4}, {"pair": "Cr–W", "distance_Å": 3.58, "neighbours": 2, "J_meV": 2.4}, {"pair": "Cr–Cr", "distance_Å": 3.58, "neighbours": 4, "J_meV": 2.0}, {"pair": "Cr–Cr", "distance_Å": 4.56, "neighbours": 2, "J_meV": 0.49}, {"pair": "W–W", "distance_Å": 3.58, "neighbours": 4, "J_meV": 2.4}, {"pair": "W–W", "distance_Å": 4.56, "neighbours": 2, "J_meV": -2.0}]}, "structure": {"cell": {"a": 5.51, "b": 4.559, "c": 5.533, "beta": 112.28}, "sites": [["Cr", "2a", 0, 0, 0], ["W", "2d", 0.5, 0, 0.5], ["O", "4e", 0.1564, 0.1909, 0.3491], ["O", "4e", 0.3494, 0.6994, 0.6507]], "relaxed_in": "r²SCAN+U (U = 1 eV on Cr and 3 eV on W)", "starting_structure": "a calculated one from the Alexandria database"}, "ground_state": {"method": "r²SCAN+U", "program": "dft", "energy_above_hull_meV_per_atom": 34, "magnetic_order": "ferromagnetic"}, "notes_on_the_results": {"notes": ["They are fitted to E = −Σ J e·e over pairs of unit vectors, so a positive J favours parallel spins. There are 7 couplings, out to 4.6 Å, which take in those of longer bonds. The fit misses the energies by 0.08 meV per spin, where those energies span 56 meV per spin.", "All of one atom's couplings add up to: Cr +65.4, W +62.0 meV.", "In the model this order is stable against every small turn, so no spiral, canting or other order lies lower.", "The magnons are from linear spin-wave theory without anisotropy. Their stiffness is the geometric mean of three principal values that run from 86 to 180 meV Å².", "With the same couplings, quantum spins that all had one S would have mean-field and Curie–Weiss temperatures (S + 1)/S times as large as these classical ones. But the model's moments differ in size, and if the real spins do too, no such factor holds.", "The remaining notes are on the crystal's structure and ground state.", "The crystal lies 34 meV per atom above another structure of this formula, one from the Materials Project in space group Cmmm."]}, "run_times": {"this_property": ["r²SCAN+U single point, 10 runs (spin-polarised): from 12 s (12 atoms, 150 k-points) to 34 s (24 atoms, 75 k-points) on 16 vCPUs (AMD EPYC), summing to 3.1 min.", "r²SCAN+U single point, 2 runs (12 atoms, 150 k-points, spin-polarised): 20 to 24 s each on 4 vCPUs (AMD EPYC).", "UppASD, classical Heisenberg Monte Carlo temperature scan with the model's ground state and spin waves (4 spins and 24 couplings per cell, supercells of some thousands of spins): 13 s on 16 vCPUs (Intel Xeon).", "Together these used 57 vCPU-minutes."]}}